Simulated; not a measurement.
{"formula": "NaCuZrS3", "space_group": "Cmcm", "property": "point defect", "of": {"defect": "Na vacancy"}, "method": {"name": "r²SCAN supercell at one k-point, searched from several starting structures in PBEsol, corrected for its size, and set against HSE06's band edges", "program": "VASP 6.6.1, with our DFT code for the band edges and the permittivity, and pydefect 0.10.1 for the correction"}, "notes": ["Charges from +1 to −1 were calculated, in a supercell of 60 atoms whose images lie 9.8 Å apart. There, at one mean-value k-point, away from Γ, VASP relaxed five defect structures with PBEsol, and then, with r²SCAN, the best at each charge that the defect held. A relaxation stops, often at its first step in the second functional, once it is predicted to gain under 4 meV more in the first or 8 meV in the second, and that gain is counted. One that runs out of steps may have up to 50 meV left. The size correction (after Kumagai and Oba) uses a static permittivity of 10 to 69 by axis.", "The remaining notes are on the crystal's structure and ground state.", "r²SCAN puts Cu's and Ag's filled d levels too high, so such a compound's gap is typically 0.6 to 1.1 eV too narrow, and can close."], "values": {"host_band_gap_eV": 1.4, "stable_charges": [0, -1], "transition_levels": [{"charges": "0/-1", "above_valence_band_eV": 0.01, "below_conduction_band_eV": 1.4, "kind": "shallow acceptor"}], "formation_energy_with_fermi_level_at_valence_band_top_eV": {"0": 0.75, "-1": 0.76}, "formation_energy_with_fermi_level_in_mid_gap_eV": 0.06, "growth_for_these_energies": {"favours_the_defect": "most", "chemical_potentials_from_elements_at_0_K_eV": {"Na": -2.38}, "in_equilibrium_with": ["solid Na₂Cu₂Zr₃S₈ (structure by analogy)", "solid CuS from the Materials Project"]}, "opposite_growth": {"chemical_potentials_from_elements_at_0_K_eV": {"Na": -1.83}, "in_equilibrium_with": ["elemental Cu", "solid Na₂ZrS₃ from the Materials Project"], "adds_to_formation_energy_eV": 0.55}}, "structure": {"cell": {"a": 3.704, "b": 12.969, "c": 9.782}, "sites": [["Na", "4c", 0, 0.2501, 0.25], ["Cu", "4c", 0, 0.5302, 0.25], ["Zr", "4a", 0, 0, 0], ["S", "4c", 0, 0.9229, 0.25], ["S", "8f", 0, 0.3693, 0.5604]], "relaxed_in": "r²SCAN", "starting_structure": "a calculated one from the Materials Project"}, "ground_state": {"method": "r²SCAN", "program": "our DFT code", "energy_above_hull_meV_per_atom": 0, "magnetic_order": "none"}, "notes_on_the_results": {"notes": ["Aligned by the mean electrostatic potential, HSE06's valence-band top lies 0.52 eV below r²SCAN's, and its conduction-band bottom 0.09 eV above r²SCAN's, whose gap is 0.79 eV with the supercell's settings. Unless it is said below, a deep level stays put while those edges move, so its depth changes by that edge's shift.", "The level (0/−1) is shallow: no deeper state of its hole was found by a search that began in PBEsol, and a hydrogen-like model with a calculated band mass of 0.61 free-electron masses binds it by under 0.01 eV.", "At a charge of −1, its 8 nearest S (at first 2.91 to 3.41 Å away) move about 0.05 Å outwards, and its 2 nearest Cu (at first 3.40 Å away) move by under 0.05 Å on average.", "With the Fermi level less than 0.64 eV below the conduction-band bottom its energy is below zero, so it would form until it had pushed the Fermi level back."], "on_the_method": {"known_error": "This sort of defect wasn't checked systematically, but donors' levels deeper than 0.1 eV were 0.4 eV from measured ones on average, and anion vacancies' 0.6 eV; formation energies were 0.5 eV off for Schottky and Frenkel pairs, nearly all in halides, and a like calculation of neutral oxygen vacancies was 0.8 eV off."}}, "run_times": {"this_property": ["Our DFT code, r²SCAN single point (12 atoms, 48 k-points): 5 s on 4 vCPUs (AMD EPYC).", "Our DFT code, HSE06 single point with band energies (12 atoms, 96 k-points, bands at 1 k-point): 95 s on 16 vCPUs (AMD EPYC).", "Our DFT code, r²SCAN single point with band energies (12 atoms, 96 k-points, bands at 4 k-points): 12 s on 4 vCPUs (AMD EPYC).", "Our DFT code, r²SCAN DFPT Γ-point phonons, permittivity and Born charges with their ground state (12 atoms, 120 k-points, 675-point k-mesh for the density and further k-points of its own for the field's response): 2.2 min on 16 vCPUs (AMD EPYC).", "pydefect, finite-size charge corrections, 4 runs: 2 to 3 s each on 4 vCPUs (AMD EPYC), summing to 10 s.", "Its runs, timed or not, include those on the perfect crystal, and any on an element, but not those behind its hull of competing phases."]}}